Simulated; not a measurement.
{"formula": "Ag2In2TeSe3", "space_group": "C2", "property": "point defect", "of": {"defect": "Co on In's site"}, "method": {"name": "r²SCAN+rVV10 supercell at one k-point, searched from several starting structures in PBEsol, corrected for its size, and set against HSE06's band edges", "program": "VASP 6.6.1, with our DFT code for the band edges and the permittivity, and pydefect 0.10.1 for the correction", "known_error": "Twenty-nine levels of Ti to Cu, nearly all in tetrahedral semiconductors, were 0.2 eV from measured ones on average, but both in gaps of over 3.5 eV were 0.8 too high; formation energies were 0.5 eV off for Schottky and Frenkel pairs, nearly all in halides, and a like calculation of neutral oxygen vacancies was 0.8 eV off."}, "notes": ["Where Co has a partly filled d or f shell, its levels are less sure, since r²SCAN misplaces such a shell.", "The remaining notes are on the crystal's structure and ground state.", "r²SCAN+rVV10 puts Cu's and Ag's filled d levels too high, so such a compound's gap is typically 0.6 to 1.1 eV too narrow, and can close."], "caution": "Some of these results are doubtful; see the notes after them.", "structure": {"cell": {"a": 13.485, "b": 6.165, "c": 6.248, "beta": 116.81}, "sites": [["Ag", "4c", 0.1331, 0, 0.8679], ["In", "4c", 0.1272, 0.5196, 0.3848], ["Te", "2a", 0, 0.2526, 0], ["Se", "2b", 0, 0.7603, 0.5], ["Se", "4c", 0.2507, 0.2659, 0.7412]], "relaxed_in": "r²SCAN+rVV10", "starting_structure": "a calculated one from the Open Quantum Materials Database"}, "values": {"host_band_gap_eV": 0.93, "stable_charges": [0, -1], "transition_levels": [{"charges": "0/-1", "above_valence_band_eV": 0.41, "below_conduction_band_eV": 0.52}], "formation_energy_with_fermi_level_at_valence_band_top_eV": {"+2": 1.35, "+1": 1.09, "0": 0.89, "-1": 1.3, "-2": 3.2}, "formation_energy_with_fermi_level_in_mid_gap_eV": 0.84, "growth_for_these_energies": {"favours_the_defect": "most", "chemical_potentials_from_elements_at_0_K_eV": {"Co": -0.09, "In": -0.81}, "in_equilibrium_with": ["the phases into which the crystal would decompose, in its place", "elemental Ag", "solid AgInTe₂ from the Materials Project", "solid CoTe₂ from the Materials Project"]}, "unpaired_electrons": {"0": 4, "-1": 3}, "capture_of_a_carrier": {"charge_before": 0, "captures": "electron", "zero_phonon_line_eV": 0.51, "relaxation_energy_eV": 0.11, "mean_phonon_energy_meV": null, "huang_rhys_factor": null, "classical_barrier_to_nonradiative_capture_eV": null, "emission_peak_if_radiative_eV": 0.41, "emission_width_at_300_K_eV": 0.18}}, "ground_state": {"method": "r²SCAN+rVV10", "program": "our DFT code", "energy_above_hull_meV_per_atom": 8, "magnetic_order": "none"}, "notes_on_the_results": {"notes": ["Charges from +2 to −2 were calculated, in a supercell of 48 atoms whose images lie 11.5 Å apart. There, at one mean-value k-point, away from Γ, VASP relaxed 25 defect structures with PBEsol, and then, with r²SCAN+rVV10, the best at each charge that the defect held. A relaxation stops, often at its first step in the second functional, once it is predicted to gain under 4 meV more in the first or 8 meV in the second, and that gain is counted. One that runs out of steps may have up to 50 meV left. The size correction (after Kumagai and Oba) uses a static permittivity of 10.2 to 10.9 by axis, from our DFT code's perturbation theory with r²SCAN. That functional gives this crystal a direct gap of only 0.44 eV, so the permittivity is a rough one, from a coarse k-mesh that avoids the points of high symmetry.", "Aligned by the mean electrostatic potential, HSE06's valence-band top lies 0.32 eV below r²SCAN+rVV10's, and its conduction-band bottom 0.22 eV above r²SCAN+rVV10's, whose gap is 0.39 eV with the supercell's settings. These values leave out spin–orbit coupling, which narrows the ground state's gap by 0.08 eV. Unless it is said below, a deep level stays put while those edges move, so its depth changes by that edge's shift.", "No positive state was found to be stable in the gap (though the crossing (+1/0) lies only 0.19 eV inside the valence band).", "At a charge of 0, with four unpaired electrons and 70% of the atoms' spin on one Co, it has 3 Se at 2.36 Å and 1 Te at 2.55 Å, where In had 3 Se at 2.61 Å and 1 Te at 2.78 Å. At a charge of −1, with three unpaired electrons and 86% of the atoms' spin on one Co, it has 3 Se at 2.38 Å and 1 Te at 2.58 Å, where In had 3 Se at 2.61 Å and 1 Te at 2.78 Å.", "These energies put the crystal 8 meV per atom above its competing phases of other formulas, which is within the functional's error, so it is taken as level with them, which narrows the chemical potentials' range or fixes them.", "At a charge of 0 the defect can capture an electron from the conduction-band bottom, which frees 0.51 eV. The atoms then move, by 1.4 amu^½ Å in mass-weighted distance, and give 0.11 eV to phonons, so the emission peaks at 0.41 eV. Of that relaxation, 0.06 eV is the correction for the cell's size, mostly for the ions' polarisation beyond it. The motion and its forces are only those within the cell. They relax too little within the cell for the phonons' energy to be told from noise, but by a classical estimate the band is 0.18 eV wide at half its height at 300 K. As it came, that energy is 22 meV, for a Huang–Rhys factor of 4.9, which is only for information. The two states' parabolas cross 0.38 eV up, which is the classical barrier to capture without light. Any error in HSE06's gap passes into these energies. This isn't the light of a transition within Co's own d or f shells, which wasn't calculated. With so little relaxation the barrier can't be told from noise either. In our tests in GaN, this method's emission peaks were 0.15 to 0.9 eV too low.", "At a charge of +1, where it isn't stable, the last carriers may be the band's own, which only so small a cell holds near the defect. An electron that might trap itself beside it wasn't sought. Only the nearest neighbours are listed, so longer bonds may be left out."]}, "run_times": {"this_property": ["Our DFT code, r²SCAN single point, 2 runs (8 atoms): 10 s (36 k-points) and 22 s (180 k-points) on 4 vCPUs (AMD EPYC).", "Our DFT code, r²SCAN single point with band energies (8 atoms, 96 k-points, bands at 180 k-points): 14 s on 16 vCPUs (AMD EPYC).", "Our DFT code, r²SCAN single point with band energies, 3 runs (8 atoms, 96 k-points): from 13 s (bands at 6 k-points) to 16 s (bands at 15 k-points) on 4 vCPUs (AMD EPYC), summing to 43 s.", "Our DFT code, HSE06 single point with band energies (8 atoms, 75 k-points, bands at 1 k-point): 2.5 min on 16 vCPUs (AMD EPYC).", "Our DFT code, HSE06 single point (8 atoms, 75 k-points): 1.9 min on 16 vCPUs (AMD EPYC).", "Our DFT code, r²SCAN single point with band energies (8 atoms, 75 k-points, bands at 4 k-points): 13 s on 4 vCPUs (AMD EPYC).", "Our DFT code, r²SCAN DFPT permittivity and Born charges with their ground state (8 atoms, 32 k-points): 1.9 min on 16 vCPUs (AMD EPYC).", "Our DFT code, r²SCAN DFPT Γ-point phonons with their ground state (8 atoms, 32 k-points): 12 min on 16 vCPUs (AMD EPYC).", "pydefect, finite-size charge corrections, 29 runs: 2 to 3 s each on 4 vCPUs, summing to 64 s.", "Its runs, timed or not, include those on the perfect crystal, and any on an element, but not those behind its hull of competing phases."]}}